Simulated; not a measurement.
{"formula": "BaZrS3", "space_group": "Pm-3m", "property": "effective masses", "method": {"name": "r²SCAN+rVV10 without spin–orbit coupling or phonons, as the bare bands' conductivity masses, averaged over each edge's carriers at 300 K", "program": "The DFT code and BoltzTraP2 26.3.1", "known_error": "In our tests against HSE06 with spin–orbit coupling, r²SCAN's mean masses were 8% off for the electrons of 12 semiconductors and 13% off for the holes of nine, which were mostly too light."}, "notes": ["The distance to the next band is the least at one k-point, among the states within 0.1 eV of the edge.", "Spin–orbit coupling splits a degenerate valence top, and in our tests on nine cubic crystals made the holes' density-of-states mass 1.8 times lighter."], "caution": "The crystal's structure or ground state is in some doubt; see the notes after the results.", "structure": {"cell": {"a": 5.013}, "sites": [["Ba", "1a", 0, 0, 0], ["Zr", "1b", 0.5, 0.5, 0.5], ["S", "3c", 0, 0.5, 0.5]], "relaxed_in": "r²SCAN+rVV10", "starting_structure": "a calculated one from the Alexandria database"}, "values": {"electron_mass_mₑ": 0.29, "electron_density_of_states_mass_mₑ": 1.1, "effective_density_of_conduction_states_at_300_K_per_cm3": 2.8e+19, "conduction_bottom_at": "Γ", "distance_to_the_next_conduction_band_eV": 0.0, "hole_mass_mₑ": 0.92, "hole_density_of_states_mass_mₑ": 2.7, "effective_density_of_valence_states_at_300_K_per_cm3": 1.1e+20, "valence_top_at": "R", "distance_to_the_next_valence_band_eV": 0.0}, "ground_state": {"method": "r²SCAN+rVV10", "program": "dft", "energy_above_hull_meV_per_atom": 36, "magnetic_order": "none"}, "notes_on_the_results": {"notes": ["Three bands meet at the conduction bottom, to within 5 meV.", "Three bands meet at the valence top, to within 5 meV.", "The remaining notes are on the crystal's structure and ground state.", "The crystal's relaxation began in space group Amm2 with 5 atoms in the primitive cell, and ended within 0.03 Å of the higher symmetry of space group Pm-3m.", "The crystal lies 36 meV per atom above another structure of this formula, one from the Materials Project in space group Pnma.", "At its size, the gap in r²SCAN+rVV10 is typically 20 to 40% too narrow, by our tests, and can be under half the real one."]}, "run_times": {"this_property": ["r²SCAN+rVV10 single point with band energies, 2 runs (5 atoms, 180 k-points): 10 s (bands at 184 k-points) and 11 s (bands at 76 k-points) on 4 vCPUs (AMD EPYC).", "r²SCAN+rVV10 single point with band energies, 4 runs (5 atoms, 180 k-points): from 7 s (bands at 294 k-points) to 10 s (bands at 320 k-points) on 16 vCPUs (AMD EPYC), summing to 34 s.", "BoltzTraP2, band interpolation and Boltzmann transport (5 atoms, 6 bands, 767 irreducible k-points): 53 s on 4 vCPUs (AMD EPYC).", "Together these used 14 vCPU-minutes."]}}